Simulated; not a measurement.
{"material": "amorphous Hf₀.₇Ti₀.₃O₁.₄₅N₀.₃₆ on monolayer WSe₂", "family": "amorphous insulators on monolayer channels", "design": {"channel": "WSe2", "host": "Hf", "guest": "Ti", "share": 0.3, "nitrogen": 0.2}, "what": "one periodic stack of amorphous Hf₀.₇Ti₀.₃O₁.₄₅N₀.₃₆ and monolayer WSe₂, with two interfaces", "formula": "Hf30Ti13W12H8N16O66Se24", "method": "A stack is periodic, with one perfect trigonal prismatic sheet of 12 formula units between the two faces of a film of the insulator. The film was melted and quenched alone by the learned potential PET-MAD, with every mass set to 25 u, and four hydrogens on each face, which extra anions balance (two H₂O in an oxide). Restraints kept it within 21 Å, the anions apart, and each hydrogen on an anion near its face. That potential, with D3's dispersion, laid the sheet on the film and set the stack's height. Then r²SCAN+rVV10 relaxed its atoms for up to about eight steps at Γ, and r²SCAN at one other k-point lined up the sheet and the film's middle by the potentials at their atoms. The insulator's edges are medians over 6 cells of the glass alone, which PET-MAD quenched and r²SCAN relaxed. They are from PBE0 with 1/ε∞ of exact exchange, in one snapshot of PET-MAD's zero-point and 300 K vibrations. The sheet is cut from the 2H crystal, as r²SCAN+rVV10 relaxes that. Its edges are the free sheet's in HSE06, each moved as spin–orbit coupling moves r²SCAN's. The code is our DFT code, but for the crystal, the spin–orbit shifts and the glass's ε∞, which are VASP's.", "check_against_measurements": {"summary": "This method failed its check, against 20 barriers for holes by photoemission on MoS₂ and WS₂ of one or more layers. A change of insulator was 1.31 eV off (root mean square), where 0.5 was allowed and predicting no change gives 1.28. The values were 1.0 eV off, and the worst, one each of TiO₂ and ZnO, 2.5 eV. Three changes of channel on silica were 0.95 eV off, against 0.57. Six conduction edges by internal photoemission were from 0.4 eV too low to 1.4 eV too high. These figures are from before hydrogen was tethered to the anions in the melt. The channel's gap, which the barrier for electrons subtracts, is unchecked, as are the density, the permittivity and the bonds.", "properties": {}}, "caveats": ["The barriers rest on the dipoles of the film's faces, which the potential and the assumed amount of hydrogen set, and the standard errors leave that out. The potential feels no long-range field, and nothing keeps a film unpolarised. So a stack's barriers are for the film's middle, between faces whose own can differ by 2 eV. An insulator that is grown on a sheet may meet it quite differently, and its screening of the sheet's gap isn't included.", "A stack has a gap if r²SCAN gives it over 0.3 eV at its one k-point. The others are averaged in, and the mean is unsound if they are the majority.", "By our own rule, a cell is partly crystallised if its cations' strongest Bragg peak is over half a perfect crystal's. Glassy ones have 0.15 to 0.4 of it, and some lie between.", "The hybrid's gaps of these glasses can miss those of real films by about 2 eV either way. Silica's is 9.9 eV against a measured 8.9 (Afanas'ev and Stesmans, 2000).", "The quick quench leaves defects in some films, such as molecules of water, or silicon with under four anions."], "this_stack": {"electron_barrier_ev": 0.59, "hole_barrier_ev": 1.742, "r2scan_gap_at_one_k_point_ev": 1.751}, "mean_of_all_stacks": {"electron_barrier_ev": 0.679, "hole_barrier_ev": 1.654, "percent_with_a_gap": 100.0}, "partly_crystallised": false, "strongest_bragg_peak_of_the_cations": 0.302, "closest_pair_across_without_hydrogen": {"atoms": "Se–O", "angstrom": 3.02}, "hydrogens_on_no_anion": 0, "oxygens_with_two_or_more_hydrogens": 0, "quench_ps": 14.7, "structure_from_learned_potential": {"lattice_angstrom": [[11.424, 0.0, 0.0], [-5.712, 9.894, 0.0], [0.0, 0.0, 24.078]], "sites_fractional": [["W", 0.1927, 0.6901, 0.0556], ["Se", 0.8599, 0.3551, 0.986], ["Se", 0.8587, 0.3548, 0.1244], ["W", 0.3597, 0.0221, 0.0555], ["Se", 0.026, 0.6884, 0.9866], ["Se", 0.0253, 0.6886, 0.1246], ["W", 0.1929, 0.1887, 0.0557], ["Se", 0.8599, 0.8564, 0.986], ["Se", 0.8586, 0.8546, 0.1239], ["W", 0.3602, 0.5219, 0.0549], ["Se", 0.0264, 0.1887, 0.9863], ["Se", 0.0255, 0.1884, 0.1246], ["W", 0.5261, 0.8554, 0.0544], ["Se", 0.1926, 0.5233, 0.9872], ["Se", 0.1934, 0.5233, 0.124], ["W", 0.5257, 0.3549, 0.0549], ["Se", 0.1936, 0.0226, 0.9869], ["Se", 0.1926, 0.0217, 0.1247], ["W", 0.6933, 0.688, 0.0538], ["Se", 0.3587, 0.3546, 0.9859], ["Se", 0.3598, 0.3558, 0.1243], ["W", 0.8591, 0.0222, 0.0552], ["Se", 0.5257, 0.6882, 0.9851], ["Se", 0.5288, 0.689, 0.122], ["W", 0.6925, 0.1888, 0.0551], ["Se", 0.3586, 0.8556, 0.9858], ["Se", 0.3604, 0.8556, 0.1243], ["W", 0.8589, 0.5212, 0.0552], ["Se", 0.5256, 0.188, 0.9859], ["Se", 0.5261, 0.189, 0.1244], ["W", 0.0262, 0.8553, 0.0553], ["Se", 0.6929, 0.5206, 0.9852], ["Se", 0.6922, 0.522, 0.1239], ["W", 0.0255, 0.3549, 0.0555], ["Se", 0.6931, 0.0225, 0.9858], ["Se", 0.692, 0.0216, 0.1238], ["Hf", 0.76, 0.1144, 0.3385], ["O", 0.5026, 0.8102, 0.6255], ["O", 0.2097, 0.2658, 0.5059], ["Ti", 0.164, 0.0903, 0.546], ["O", 0.2293, 0.3679, 0.7525], ["O", 0.1721, 0.1362, 0.2973], ["O", 0.0188, 0.3307, 0.4842], ["O", 0.4355, 0.3084, 0.7469], ["Hf", 0.9555, 0.9441, 0.8328], ["Hf", 0.2919, 0.1051, 0.7804], ["O", 0.1635, 0.6284, 0.6302], ["Hf", 0.8786, 0.8378, 0.5495], ["O", 0.2099, 0.9047, 0.3695], ["O", 0.976, 0.2834, 0.7539], ["N", 0.1729, 0.221, 0.399], ["Hf", 0.0863, 0.2927, 0.683], ["O", 0.9436, 0.6183, 0.7692], ["Ti", 0.3084, 0.3719, 0.574], ["O", 0.6633, 0.0299, 0.5365], ["O", 0.6706, 0.6926, 0.5731], ["O", 0.3242, 0.8965, 0.6273], ["Hf", 0.2102, 0.8629, 0.4584], ["Hf", 0.7, 0.5305, 0.6025], ["Hf", 0.753, 0.2894, 0.6494], ["O", 0.4261, 0.7793, 0.8264], ["O", 0.7046, 0.8905, 0.7214], ["O", 0.4608, 0.4612, 0.533], ["Ti", 0.5878, 0.2724, 0.757], ["O", 0.6741, 0.0104, 0.267], ["Ti", 0.2888, 0.5622, 0.268], ["Hf", 0.0908, 0.2678, 0.8125], ["Ti", 0.4314, 0.9393, 0.8008], ["Hf", 0.8088, 0.8953, 0.4084], ["O", 0.1311, 0.4003, 0.8705], ["Ti", 0.2807, 0.6072, 0.3787], ["N", 0.3623, 0.5018, 0.3256], ["N", 0.2473, 0.9126, 0.8057], ["O", 0.7978, 0.7252, 0.6879], ["Ti", 0.0339, 0.1982, 0.46], ["O", 0.6253, 0.2479, 0.4606], ["O", 0.4776, 0.7433, 0.5167], ["Hf", 0.3715, 0.0963, 0.6385], ["O", 0.9469, 0.1833, 0.2973], ["O", 0.009, 0.0979, 0.7006], ["O", 0.229, 0.4868, 0.5535], ["O", 0.3765, 0.1611, 0.3827], ["O", 0.157, 0.1315, 0.8267], ["O", 0.1911, 0.394, 0.2428], ["N", 0.3064, 0.2061, 0.5919], ["N", 0.4852, 0.1382, 0.8032], ["O", 0.5798, 0.5984, 0.7702], ["Hf", 0.5456, 0.5376, 0.3544], ["Hf", 0.4679, 0.9013, 0.5621], ["Hf", 0.9882, 0.9156, 0.6757], ["Hf", 0.6467, 0.7624, 0.6535], ["O", 0.6532, 0.6996, 0.2934], ["Ti", 0.1048, 0.7928, 0.7581], ["O", 0.9137, 0.5707, 0.3086], ["O", 0.7365, 0.2476, 0.7384], ["O", 0.4083, 0.9326, 0.4339], ["O", 0.2472, 0.0583, 0.4822], ["Hf", 0.3382, 0.2576, 0.4466], ["O", 0.4866, 0.0909, 0.5666], ["N", 0.2705, 0.8045, 0.5278], ["O", 0.0269, 0.572, 0.5345], ["N", 0.8343, 0.9186, 0.6167], ["O", 0.5596, 0.5375, 0.6543], ["Hf", 0.0254, 0.4105, 0.573], ["Hf", 0.1553, 0.306, 0.3195], ["Hf", 0.1162, 0.7637, 0.5931], ["N", 0.1199, 0.4728, 0.3428], ["N", 0.7924, 0.3066, 0.3555], ["N", 0.0824, 0.9368, 0.591], ["Hf", 0.7874, 0.6659, 0.7681], ["Hf", 0.004, 0.5631, 0.6951], ["Hf", 0.581, 0.7854, 0.787], ["O", 0.7676, 0.1118, 0.6586], ["N", 0.9844, 0.8673, 0.7638], ["O", 0.9058, 0.0905, 0.82], ["N", 0.8217, 0.2715, 0.5663], ["O", 0.3674, 0.5709, 0.4384], ["Hf", 0.4228, 0.4689, 0.7187], ["O", 0.7573, 0.8369, 0.4865], ["O", 0.2839, 0.4066, 0.6502], ["Ti", 0.9459, 0.4706, 0.3618], ["O", 0.1799, 0.6577, 0.74], ["O", 0.0413, 0.235, 0.5977], ["O", 0.5457, 0.2119, 0.6758], ["O", 0.1964, 0.6711, 0.4289], ["N", 0.377, 0.7685, 0.331], ["O", 0.4283, 0.9146, 0.7271], ["O", 0.6523, 0.3464, 0.5789], ["Hf", 0.7901, 0.0977, 0.7476], ["O", 0.6494, 0.6846, 0.4074], ["O", 0.6373, 0.9937, 0.7999], ["O", 0.757, 0.7928, 0.8246], ["O", 0.8978, 0.6745, 0.5808], ["O", 0.9757, 0.0514, 0.5148], ["N", 0.6956, 0.4524, 0.8023], ["Ti", 0.1663, 0.0568, 0.36], ["Hf", 0.3323, 0.7481, 0.6833], ["N", 0.0674, 0.772, 0.6778], ["O", 0.4359, 0.6886, 0.232], ["Ti", 0.6512, 0.2069, 0.531], ["O", 0.9063, 0.5324, 0.4262], ["O", 0.7285, 0.5713, 0.5022], ["Hf", 0.5606, 0.8233, 0.2893], ["O", 0.8766, 0.1015, 0.4101], ["O", 0.9856, 0.9352, 0.3777], ["Hf", 0.5806, 0.6408, 0.4917], ["O", 0.6711, 0.9089, 0.3619], ["O", 0.4495, 0.6726, 0.7151], ["N", 0.9738, 0.3885, 0.6573], ["O", 0.556, 0.0877, 0.3464], ["O", 0.6351, 0.4327, 0.3228], ["O", 0.0087, 0.7873, 0.484], ["O", 0.0234, 0.8622, 0.8868], ["O", 0.5136, 0.4081, 0.4171], ["Ti", 0.3877, 0.9336, 0.3627], ["Hf", 0.5981, 0.2703, 0.3816], ["Ti", 0.9006, 0.6011, 0.4922], ["O", 0.2356, 0.0497, 0.7013], ["Hf", 0.8371, 0.0905, 0.5847], ["O", 0.7987, 0.4862, 0.6661], ["Hf", 0.2788, 0.6338, 0.4992], ["H", 0.9368, 0.1553, 0.259], ["H", 0.7292, 0.4806, 0.309], ["H", 0.9618, 0.6678, 0.3123], ["H", 0.6562, 0.6668, 0.2567], ["H", 0.7715, 0.444, 0.8207], ["H", 0.6276, 0.4389, 0.8326], ["H", 0.1802, 0.4974, 0.8678], ["H", 0.1079, 0.8677, 0.876]]}, "structure_after_r2scan": {"lattice_angstrom": [[11.424, 0.0, 0.0], [-5.712, 9.894, 0.0], [0.0, 0.0, 24.078]], "sites_fractional": [["W", 0.2225, 0.7222, 0.0578], ["Se", 0.8891, 0.3886, 0.9874], ["Se", 0.8885, 0.388, 0.1265], ["W", 0.3886, 0.0553, 0.0569], ["Se", 0.0563, 0.7211, 0.9882], ["Se", 0.055, 0.7222, 0.1267], ["W", 0.2218, 0.2214, 0.0571], ["Se", 0.8884, 0.8893, 0.9874], ["Se", 0.8883, 0.8883, 0.126], ["W", 0.3889, 0.5552, 0.0575], ["Se", 0.0547, 0.2207, 0.9877], ["Se", 0.054, 0.2203, 0.1262], ["W", 0.5556, 0.8889, 0.0569], ["Se", 0.2223, 0.5558, 0.9883], ["Se", 0.2208, 0.5542, 0.1265], ["W", 0.555, 0.3887, 0.0569], ["Se", 0.2219, 0.0551, 0.9873], ["Se", 0.2217, 0.0548, 0.1263], ["W", 0.7224, 0.7219, 0.0563], ["Se", 0.3881, 0.3886, 0.9876], ["Se", 0.3887, 0.3882, 0.1267], ["W", 0.8876, 0.0548, 0.0568], ["Se", 0.5547, 0.7216, 0.9874], ["Se", 0.5578, 0.7228, 0.1258], ["W", 0.722, 0.222, 0.0568], ["Se", 0.3882, 0.8882, 0.9877], ["Se", 0.3898, 0.8895, 0.1267], ["W", 0.8889, 0.5548, 0.0572], ["Se", 0.555, 0.222, 0.9874], ["Se", 0.5554, 0.2222, 0.1262], ["W", 0.0553, 0.8884, 0.0566], ["Se", 0.7226, 0.5548, 0.9872], ["Se", 0.7219, 0.5556, 0.1262], ["W", 0.0548, 0.3877, 0.057], ["Se", 0.7215, 0.0553, 0.9871], ["Se", 0.7221, 0.0557, 0.1262], ["Hf", 0.7711, 0.1218, 0.3329], ["O", 0.488, 0.7964, 0.619], ["O", 0.194, 0.2541, 0.5113], ["Ti", 0.144, 0.0737, 0.546], ["O", 0.2127, 0.3392, 0.7543], ["O", 0.1909, 0.137, 0.3061], ["O", 0.0352, 0.3477, 0.4809], ["O", 0.4266, 0.2919, 0.7463], ["Hf", 0.939, 0.9212, 0.8315], ["Hf", 0.2819, 0.0946, 0.7795], ["O", 0.1404, 0.606, 0.6288], ["Hf", 0.8529, 0.8054, 0.5443], ["O", 0.2385, 0.9295, 0.3765], ["O", 0.9618, 0.2619, 0.7556], ["N", 0.181, 0.2316, 0.4041], ["Hf", 0.0683, 0.2681, 0.685], ["O", 0.9348, 0.6064, 0.7703], ["Ti", 0.3, 0.3575, 0.5772], ["O", 0.6557, 0.0205, 0.5326], ["O", 0.6517, 0.6607, 0.571], ["O", 0.3068, 0.8786, 0.6235], ["Hf", 0.203, 0.8588, 0.4608], ["Hf", 0.6947, 0.5163, 0.6163], ["Hf", 0.7419, 0.2671, 0.652], ["O", 0.4094, 0.7595, 0.8221], ["O", 0.6913, 0.8639, 0.7182], ["O", 0.4412, 0.433, 0.5254], ["Ti", 0.5787, 0.2538, 0.7576], ["O", 0.6573, 0.0235, 0.2661], ["Ti", 0.2711, 0.5421, 0.2631], ["Hf", 0.0739, 0.2468, 0.8153], ["Ti", 0.4134, 0.9177, 0.7972], ["Hf", 0.8109, 0.9052, 0.411], ["O", 0.1159, 0.3818, 0.8728], ["Ti", 0.2821, 0.6193, 0.3753], ["N", 0.3571, 0.4986, 0.3224], ["N", 0.2347, 0.8998, 0.8027], ["O", 0.7716, 0.6904, 0.6821], ["Ti", 0.0353, 0.2034, 0.4609], ["O", 0.6614, 0.2823, 0.4663], ["O", 0.4514, 0.7188, 0.5109], ["Hf", 0.3611, 0.0777, 0.6381], ["O", 0.9618, 0.1914, 0.2961], ["O", 0.9813, 0.0707, 0.7002], ["O", 0.2252, 0.4767, 0.5575], ["O", 0.4108, 0.1948, 0.397], ["O", 0.1398, 0.1093, 0.8257], ["O", 0.192, 0.3728, 0.2398], ["N", 0.292, 0.1878, 0.5924], ["N", 0.4733, 0.1186, 0.8022], ["O", 0.5643, 0.5773, 0.7671], ["Hf", 0.5459, 0.5491, 0.3511], ["Hf", 0.4537, 0.8862, 0.5532], ["Hf", 0.96, 0.8898, 0.6718], ["Hf", 0.6208, 0.7395, 0.6488], ["O", 0.6388, 0.6948, 0.2845], ["Ti", 0.0896, 0.7827, 0.7556], ["O", 0.9014, 0.5749, 0.3009], ["O", 0.7219, 0.2206, 0.7392], ["O", 0.4182, 0.9393, 0.4509], ["O", 0.2291, 0.0502, 0.4811], ["Hf", 0.3485, 0.2812, 0.4559], ["O", 0.4828, 0.0814, 0.567], ["N", 0.2499, 0.7816, 0.5271], ["O", 0.0174, 0.5523, 0.5311], ["N", 0.8118, 0.892, 0.6126], ["O", 0.5271, 0.5076, 0.6508], ["Hf", 0.0219, 0.4015, 0.5777], ["Hf", 0.1712, 0.2995, 0.3199], ["Hf", 0.0961, 0.744, 0.5904], ["N", 0.1312, 0.5025, 0.3277], ["N", 0.8089, 0.3182, 0.349], ["N", 0.0588, 0.9149, 0.588], ["Hf", 0.7709, 0.6432, 0.7658], ["Hf", 0.9942, 0.5465, 0.6976], ["Hf", 0.5667, 0.7648, 0.7849], ["O", 0.756, 0.0912, 0.6572], ["N", 0.9605, 0.8463, 0.7602], ["O", 0.8904, 0.0677, 0.8202], ["N", 0.8176, 0.2576, 0.5679], ["O", 0.3297, 0.5472, 0.4345], ["Hf", 0.4033, 0.4474, 0.7191], ["O", 0.7373, 0.8288, 0.4864], ["O", 0.2626, 0.3858, 0.6523], ["Ti", 0.9547, 0.4865, 0.352], ["O", 0.1723, 0.6491, 0.7377], ["O", 0.0285, 0.2193, 0.5986], ["O", 0.5336, 0.1931, 0.6764], ["O", 0.1908, 0.6767, 0.4235], ["N", 0.4118, 0.7965, 0.3448], ["O", 0.4163, 0.8997, 0.7227], ["O", 0.6538, 0.3411, 0.584], ["Hf", 0.7783, 0.0726, 0.746], ["O", 0.6352, 0.7031, 0.4013], ["O", 0.6233, 0.969, 0.7965], ["O", 0.7407, 0.769, 0.8232], ["O", 0.8768, 0.6441, 0.5779], ["O", 0.9597, 0.0427, 0.5133], ["N", 0.6844, 0.4362, 0.8045], ["Ti", 0.1759, 0.0618, 0.3723], ["Hf", 0.3198, 0.735, 0.6784], ["N", 0.0483, 0.7532, 0.6753], ["O", 0.412, 0.6974, 0.2344], ["Ti", 0.6527, 0.1996, 0.533], ["O", 0.9042, 0.5326, 0.4191], ["O", 0.7375, 0.5961, 0.4866], ["Hf", 0.558, 0.8315, 0.2859], ["O", 0.8767, 0.1088, 0.4109], ["O", 0.9963, 0.9435, 0.3878], ["Hf", 0.5647, 0.6226, 0.4848], ["O", 0.7079, 0.9201, 0.348], ["O", 0.4346, 0.6552, 0.7105], ["N", 0.9607, 0.3697, 0.6607], ["O", 0.5818, 0.0998, 0.3628], ["O", 0.6431, 0.443, 0.3318], ["O", 0.0047, 0.7721, 0.4865], ["O", 0.0117, 0.8415, 0.8845], ["O", 0.5051, 0.4501, 0.4241], ["Ti", 0.415, 0.949, 0.3782], ["Hf", 0.6253, 0.2867, 0.3878], ["Ti", 0.8894, 0.5842, 0.4872], ["O", 0.2255, 0.034, 0.7013], ["Hf", 0.826, 0.0705, 0.5817], ["O", 0.7816, 0.4615, 0.678], ["Hf", 0.2459, 0.6049, 0.4964], ["H", 0.9636, 0.1971, 0.2558], ["H", 0.7331, 0.4912, 0.3132], ["H", 0.9489, 0.6691, 0.2908], ["H", 0.6332, 0.6582, 0.2477], ["H", 0.7609, 0.4313, 0.8242], ["H", 0.6158, 0.4246, 0.8342], ["H", 0.1482, 0.4771, 0.8703], ["H", 0.0985, 0.8509, 0.8748]]}, "definitions": "The barrier for holes is the channel's valence edge less the insulator's, and that for electrons is the insulator's conduction edge less the channel's. By our own rule, the glass's valence edge passes over one filled level for every 20 anions, which in oxides usually puts it 0.2 to 0.7 eV under the highest, and with nitrogen can put it further. Its conduction edge passes over up to as many empty levels that are spread over fewer than ten atoms.", "run_times": ["r²SCAN and HSE06 on the channel in our DFT code, 2 runs (3 to 12 atoms): 24 to 45 s each on 16 vCPUs (AMD EPYC, Intel Xeon).", "melt, quench and vibrations of the glass with PET-MAD, 6 runs (104 atoms): 2,166 to 2,610 s each on 4 vCPUs (AMD EPYC).", "r²SCAN relaxation of the glass in our DFT code, 6 runs (104 atoms): 320 to 1,186 s each on 16 vCPUs (AMD EPYC, Intel Xeon).", "levels of the glass in our DFT code, once with HSE06 and twice with dielectric-dependent PBE0, 6 runs (104 atoms): 427 to 773 s each on 16 vCPUs (AMD EPYC, Intel Xeon).", "melt and quench of the film with PET-MAD, 16 runs (133 atoms): 2,144 to 3,457 s each on 4 vCPUs (AMD EPYC).", "relaxation of the sheet on the film with PET-MAD and D3, 16 runs (169 atoms): 366 to 717 s each on 4 vCPUs (AMD EPYC).", "r²SCAN+rVV10 relaxation of the stack in our DFT code, 16 runs (169 atoms): 132 to 255 s each on 16 vCPUs (AMD EPYC, Intel Xeon)."]}